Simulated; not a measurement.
{"molecule": "Mn(EtCp)", "what": "The cross section and rate for the ionisation of (ethylcyclopentadienyl)manganese by electrons, with its polarisability, in the gas", "formula": "C7H9Mn", "ligands": {"EtCp": "ethylcyclopentadienyl"}, "about": "Each species is calculated as one molecule in vacuum, in its lowest form found. Molecules are chosen to fill series, and some have never been made.", "series": ["The ions of M(EtCp), in the gas", "The ions of MnX, in the gas"], "method": {"structure": "The lowest form found of the neutral, a septet, from starts that the learned potential OrbMol-v2 proposed. It was relaxed in ωB97X-D3(BJ), in PySCF.", "cross_section": "The binary-encounter-Bethe (BEB) model of Kim and Rudd (Phys. Rev. A 50, 3954), a formula with no fitted constant, on the binding and kinetic energies of Hartree–Fock orbitals from PySCF 2.15.1. Those are in def2-TZVP. The level with the largest share (99%) of the orbital that ωB97X-D3(BJ)'s ion lacks is moved to ωB97M-V's vertical ionisation energy, as is any that lies above that, and the others keep Hartree–Fock's energies, which are often too deep. The rates depend strongly on those levels, so they're rougher than the peak. It's the total over all the ions that a collision gives, but leaves out excitation followed by autoionisation. Orbitals of like energies are listed together. Atoms beyond Ne have that basis uncontracted, and SBKJC core potentials, after Huo and Kim (Chem. Phys. Lett. 319, 576). Ionisation from those cores is left out.", "on_G₀W₀'s_levels": "The same sum, on ωB97X-D3(BJ)'s orbitals in that basis, with their binding energies from PySCF's G₀W₀ (density-fitted, by analytic continuation), and with no level moved. Each estimates a band of the photoelectron spectrum, without spin–orbit coupling, though beyond about 20 eV a real band often breaks up into satellites. Levels that DFT puts deeper than 40 eV only keep DFT's energies, and are marked so. A level's make-up is Löwdin's, in the free atoms' orbitals. Each spin has levels of its own, which only roughly stand for the ion's multiplets.", "dipole_and_polarisability": "ωB97M-V without its VV10 term, in PySCF, with all electrons in x2c-TZVPPall and diffuse functions. The polarisability is the electronic part alone, from the dipole in small static fields."}, "checks_against_measurements": ["On 1 measured peak cross section of a transition metal's compound, BEB on Hartree–Fock's levels is off by 0.30 Å² (2.0%), but that is too few to judge. BEB on G₀W₀'s levels is off by 9.7%.", "The rates, and the cross sections away from the peak, aren't checked.", "On 23 measured first photoelectron bands of transition metals' compounds (mostly closed shells), G₀W₀ is off by a mean of 0.25 eV (2.6%) and at most 0.7 eV, which passes the limit of 5% that was set beforehand. Their deeper levels aren't checked.", "On 16 measured polarisabilities (of hydrides, halides, three metallocenes and OsO4), ωB97M-V is off by a mean of 0.31 Å³ (3.6%), which passes the limit of 6% that was set beforehand, as do its trends. It had no case like this one, so this counts as unchecked."], "vertical_ionisation_energy_eV": {"ωB97M-V": 6.67, "PBE0-D3(BJ)": 6.77, "r²SCAN-D4": 6.91, "B2GP-PLYP-D3(BJ)": 6.78, "CCSD(T)": 6.93}, "Hartree–Fock_orbitals_[binding_eV,kinetic_eV,electrons]": [[7.0, 12.6, 1, "moved to the ionisation energy"], [8.2, 34.7, 1], [8.5, 32.3, 2], [8.8, 29.4, 1], [12.9, 32.0, 2], [13.2, 36.1, 2], [13.7, 30.8, 1], [13.8, 34.1, 1], [14.3, 33.6, 3], [14.4, 38.1, 1], [14.7, 43.3, 1], [14.8, 28.9, 1], [14.8, 35.8, 2], [15.8, 50.4, 1], [15.9, 28.3, 1], [16.5, 25.7, 1], [16.5, 30.4, 1], [16.7, 167.5, 2], [16.8, 151.9, 2], [17.0, 148.1, 1], [18.4, 29.8, 1], [18.6, 39.7, 1], [19.6, 34.0, 2], [20.2, 35.4, 2], [22.9, 36.1, 2], [25.9, 40.6, 4], [28.5, 36.2, 2], [31.9, 37.7, 2], [60.1, 92.1, 3], [74.7, 94.7, 3], [99.1, 50.3, 1], [111.3, 51.2, 1], [305.5, 435.9, 14]], "BEB_cross_section_Å²": {"8 eV": 0.4, "10 eV": 1.55, "12 eV": 2.74, "15 eV": 4.55, "20 eV": 8.41, "30 eV": 14.1, "50 eV": 18.7, "70 eV": 19.5, "100 eV": 18.9, "200 eV": 15.1, "500 eV": 8.96, "1000 eV": 5.47}, "its_peak": {"eV": 72, "Å²": 19.5}, "BEB_rate_coefficient_for_Maxwellian_electrons_m³_per_s": {"kT = 2 eV": {"value": 1.7e-15, "with_the_methods'_highest_and_lowest_ionisation_energies": [1.5e-15, 1.7e-15]}, "kT = 3 eV": {"value": 8.2e-15, "with_the_methods'_highest_and_lowest_ionisation_energies": [7.6e-15, 8.2e-15]}, "kT = 5 eV": {"value": 3.7e-14, "with_the_methods'_highest_and_lowest_ionisation_energies": [3.6e-14, 3.7e-14]}, "kT = 10 eV": {"value": 1.5e-13, "with_the_methods'_highest_and_lowest_ionisation_energies": [1.5e-13, 1.5e-13]}}, "on_G₀W₀'s_levels": {"G₀W₀_levels_[binding_eV,kinetic_eV,electrons,make-up]": [[6.9, 14.5, 1, "86% Mn 4s"], [8.1, 47.7, 1, "89% C 2p"], [8.3, 48.0, 1, "89% C 2p"], [8.5, 36.7, 1, "89% C 2p"], [8.8, 34.7, 1, "91% C 2p"], [11.9, 150.0, 1, "82% Mn 3d"], [12.1, 65.4, 1, "59% C 2p, 20% Mn 3d"], [12.2, 35.1, 3, "63% C 2p, 34% H 1s"], [12.2, 139.0, 1, "75% Mn 3d, 20% C 2p"], [12.3, 162.8, 2, "93% Mn 3d"], [12.4, 115.6, 1, "59% Mn 3d, 31% C 2p"], [12.8, 32.5, 1, "83% C 2p"], [13.0, 48.1, 1, "70% C 2p"], [13.2, 35.4, 3, "72% C 2p, 25% H 1s"], [13.3, 48.3, 1, "68% C 2p"], [13.6, 29.2, 1, "81% C 2p"], [13.6, 35.2, 1, "70% C 2p, 27% H 1s"], [13.7, 53.2, 1, "58% C 2p, 24% H 1s"], [13.9, 38.5, 1, "73% C 2p"], [14.6, 29.6, 2, "77% C 2p"], [15.4, 26.4, 2, "62% C 2p, 31% H 1s"], [16.7, 31.9, 2, "64% C 2p, 21% H 1s"], [17.6, 32.4, 2, "52% C 2p, 25% H 1s"], [18.0, 35.5, 2, "52% C 2p, 23% C 2s"], [20.3, 36.9, 2, "38% C 2s, 31% C 2p"], [22.2, 41.3, 4, "54% C 2s, 30% C 2p"], [24.6, 37.0, 2, "60% C 2s"], [26.8, 38.4, 2, "66% C 2s, 24% C 2p"], [55.3, 92.1, 3, "100% Mn 3p", "DFT's"], [61.9, 94.2, 3, "100% Mn 3p", "DFT's"], [88.2, 50.2, 1, "99% Mn 3s", "DFT's"], [94.3, 51.0, 1, "99% Mn 3s", "DFT's"], [279.6, 435.5, 14, "99% C 1s", "DFT's"]], "BEB_cross_section_Å²": {"8 eV": 0.27, "10 eV": 1.29, "12 eV": 2.35, "15 eV": 4.73, "20 eV": 9.25, "30 eV": 15.7, "50 eV": 20.7, "70 eV": 21.7, "100 eV": 21.1, "200 eV": 16.9, "500 eV": 10.0, "1000 eV": 6.14}, "its_peak": {"eV": 72, "Å²": 21.7}, "BEB_rate_coefficient_for_Maxwellian_electrons_m³_per_s": {"kT = 2 eV": 1.4e-15, "kT = 3 eV": 7.8e-15, "kT = 5 eV": 3.8e-14, "kT = 10 eV": 1.7e-13}, "agreement": "Its first level, at 6.93 eV, is 4% above ωB97M-V's vertical ionisation energy. Its peak is 11% above that on Hartree–Fock's levels, and its rate at kT = 3 eV is 4% below theirs."}, "in_ωB97M-V": {"dipole_moment_D": 0.53, "mean_polarisability_Å³": 18.3}, "atoms_in_ωB97X-D3(BJ)_Å": "Mn 0.000 0.000 0.000; C 0.253 -1.706 1.648; C 1.416 -0.884 1.718; C 1.885 -0.102 2.918; C 2.781 -0.936 3.841; C 2.103 -1.019 0.477; C 1.373 -1.922 -0.349; C 0.228 -2.347 0.376; H -0.481 -1.831 2.445; H 1.011 0.263 3.483; H 2.434 0.793 2.582; H 3.674 -1.289 3.303; H 2.243 -1.823 4.210; H 3.114 -0.349 4.712; H 3.040 -0.525 0.216; H 1.646 -2.233 -1.357; H -0.534 -3.042 0.023", "run_times": ["ωB97X-D3(BJ) relaxations of a neutral species, with its vibrations, and its single points in four functionals and with spin–orbit coupling, and its ions at that structure, its Hartree–Fock orbitals and its dipole in small fields, in PySCF (17 atoms): 967 s on 8 vCPUs (Intel Xeon).", "ωB97X-D3(BJ) single points of a neutral and its cation, with the neutral's Hartree–Fock orbitals and G0W0 levels, in PySCF (17 atoms): 354 s on 8 vCPUs (AMD EPYC)."]}